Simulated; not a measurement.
{"material": "amorphous Hf₀.₈Al₀.₂O₁.₉ on GaN", "family": "amorphous insulators on GaN and silicon carbide", "design": {"channel": "GaN", "host": "Hf", "guest": "Al", "share": 0.2, "nitrogen": 0}, "what": "one periodic stack of amorphous Hf₀.₈Al₀.₂O₁.₉ and GaN(0001), with two interfaces", "formula": "Al8Ga120Hf32H18N120O85", "method": "Quenched from the melt with the learned potential PET-MAD, and partly relaxed in r²SCAN with the channel's inner planes held. The barriers use this stack's line-up, HSE06 edges for the channel, and dielectric-dependent PBE0 edges for the vibrating glass. The channel is two mirrored halves, whose backs are capped with hydrogen and face each other across a gap.", "check_against_measurements": {"summary": "Barriers for holes were compared with 18 photoemission values from three groups, mostly of simple oxides on GaN. A change of insulator within one group's values was 0.63 eV off, against 1.03 eV for predicting no change, but among the metal oxides alone it was hardly better than predicting no change. Barriers for electrons failed the same check (1.6 eV off, no better than no change), and oxynitrides, the interface's own dipole and the other properties are unchecked.", "properties": {"barrier for holes": {"bar": "missed, with an error in a change of 0.63 eV, where 0.5 was allowed and predicting no change gives 1.03", "least_change_taken_as_resolved": "0.65 eV"}}, "failed": {"barrier for electrons": "an error in a change of 1.63 eV, against a bar of 0.50 and 1.60 for predicting no change"}}, "known_limit": "Against 12 measured cases on GaN and SiC, ten of this method's conduction edges were within about 0.8 eV, as often high as low. MgO's was about 3 eV too low, and that of an oxide of Al and Ti 1.5 eV too high. So a change in the barrier for electrons between insulators was no better than predicting none.", "caveats": ["By our own rule, a cell is partly crystallised if its cations' strongest Bragg peak is over half a perfect crystal's. Glassy ones have 0.15 to 0.4 of it, and some lie between.", "The hybrid's gaps of these glasses can miss those of real films by about 2 eV either way. Silica's is 9.9 eV against a measured 8.9 (Afanas'ev and Stesmans, 2000), and MgO's barriers on GaN are 2.3 eV for holes and 0.1 for electrons, against a measured 1.2 and 2.8 (Supardan and colleagues, 2019)."], "against_photoemission": "This very pair wasn't compared. In the check's HfO₂ on GaN, the barrier for holes is 0.31 eV above the median of 2 series of measurements (whose values span 1.3 eV). This design may miss by another amount.", "quench_ps": 13.8, "partly_crystallised": false, "strongest_bragg_peak_of_the_cations": 0.267, "barriers_ev": {"electrons": 2.036, "holes": 1.199}, "r2scan_gap_at_one_k_point_ev": 2.383, "largest_force_left_ev_angstrom": 0.099, "structure_from_learned_potential": {"lattice_angstrom": [[9.567, 5.524, 0.0], [-9.567, 5.524, 0.0], [0.0, 0.0, 46.325]], "sites_fractional": [["Ga", 0.0036, 0.4981, 0.6054], ["Ga", 0.1611, 0.8298, 0.6082], ["Ga", 0.9934, 0.999, 0.6064], ["Ga", 0.1628, 0.331, 0.6051], ["Ga", 0.3314, 0.6654, 0.6044], ["Ga", 0.333, 0.1661, 0.6065], ["Ga", 0.4947, 0.4974, 0.605], ["Ga", 0.6616, 0.8304, 0.6035], ["Ga", 0.4921, 0.9935, 0.6063], ["Ga", 0.6623, 0.3299, 0.6049], ["Ga", 0.8288, 0.6621, 0.6043], ["Ga", 0.8304, 0.1683, 0.606], ["N", 0.1655, 0.6684, 0.5918], ["N", 0.326, 0.9963, 0.5927], ["N", 0.1637, 0.1634, 0.5932], ["N", 0.3275, 0.497, 0.5911], ["N", 0.4963, 0.8312, 0.5908], ["N", 0.4972, 0.33, 0.5909], ["N", 0.6637, 0.6633, 0.591], ["N", 0.8295, 0.0012, 0.5918], ["N", 0.661, 0.1615, 0.5925], ["N", 0.8333, 0.4963, 0.5924], ["N", 0.9965, 0.8334, 0.5927], ["N", 0.9968, 0.331, 0.5911], ["Ga", 0.1667, 0.6677, 0.5498], ["Ga", 0.3321, 0.9993, 0.5504], ["Ga", 0.1667, 0.1662, 0.5502], ["Ga", 0.3327, 0.4996, 0.5494], ["Ga", 0.4994, 0.8333, 0.5492], ["Ga", 0.4994, 0.3326, 0.5494], ["Ga", 0.6662, 0.6659, 0.5492], ["Ga", 0.8333, 0.0006, 0.5496], ["Ga", 0.6658, 0.1655, 0.55], ["Ga", 0.8335, 0.4992, 0.5497], ["Ga", 0.0005, 0.8339, 0.5502], ["Ga", 0.9996, 0.3331, 0.5493], ["N", 0.0, 0.5, 0.5358], ["N", 0.1667, 0.8333, 0.5358], ["N", 0.0, 0.0, 0.5358], ["N", 0.1667, 0.3333, 0.5358], ["N", 0.3333, 0.6667, 0.5358], ["N", 0.3333, 0.1667, 0.5358], ["N", 0.5, 0.5, 0.5358], ["N", 0.6667, 0.8333, 0.5358], ["N", 0.5, 0.0, 0.5358], ["N", 0.6667, 0.3333, 0.5358], ["N", 0.8333, 0.6667, 0.5358], ["N", 0.8333, 0.1667, 0.5358], ["Ga", 0.0, 0.5, 0.4935], ["Ga", 0.1667, 0.8333, 0.4935], ["Ga", 0.0, 0.0, 0.4935], ["Ga", 0.1667, 0.3333, 0.4935], ["Ga", 0.3333, 0.6667, 0.4935], ["Ga", 0.3333, 0.1667, 0.4935], ["Ga", 0.5, 0.5, 0.4935], ["Ga", 0.6667, 0.8333, 0.4935], ["Ga", 0.5, 0.0, 0.4935], ["Ga", 0.6667, 0.3333, 0.4935], ["Ga", 0.8333, 0.6667, 0.4935], ["Ga", 0.8333, 0.1667, 0.4935], ["N", 0.1667, 0.6667, 0.4797], ["N", 0.3333, 1.0, 0.4797], ["N", 0.1667, 0.1667, 0.4797], ["N", 0.3333, 0.5, 0.4797], ["N", 0.5, 0.8333, 0.4797], ["N", 0.5, 0.3333, 0.4797], ["N", 0.6667, 0.6667, 0.4797], ["N", 0.8333, 1.0, 0.4797], ["N", 0.6667, 0.1667, 0.4797], ["N", 0.8333, 0.5, 0.4797], ["N", 0.0, 0.8333, 0.4797], ["N", 1.0, 0.3333, 0.4797], ["Ga", 0.1667, 0.6667, 0.4375], ["Ga", 0.3333, 1.0, 0.4375], ["Ga", 0.1667, 0.1667, 0.4375], ["Ga", 0.3333, 0.5, 0.4375], ["Ga", 0.5, 0.8333, 0.4375], ["Ga", 0.5, 0.3333, 0.4375], ["Ga", 0.6667, 0.6667, 0.4375], ["Ga", 0.8333, 1.0, 0.4375], ["Ga", 0.6667, 0.1667, 0.4375], ["Ga", 0.8333, 0.5, 0.4375], ["Ga", 0.0, 0.8333, 0.4375], ["Ga", 1.0, 0.3333, 0.4375], ["N", 0.0, 0.5, 0.4237], ["N", 0.1667, 0.8333, 0.4237], ["N", 0.0, 0.0, 0.4237], ["N", 0.1667, 0.3333, 0.4237], ["N", 0.3333, 0.6667, 0.4237], ["N", 0.3333, 0.1667, 0.4237], ["N", 0.5, 0.5, 0.4237], ["N", 0.6667, 0.8333, 0.4237], ["N", 0.5, 0.0, 0.4237], ["N", 0.6667, 0.3333, 0.4237], ["N", 0.8333, 0.6667, 0.4237], ["N", 0.8333, 0.1667, 0.4237], ["Ga", 0.0, 0.5, 0.3814], ["Ga", 0.1667, 0.8333, 0.3814], ["Ga", 0.0, 0.0, 0.3814], ["Ga", 0.1667, 0.3333, 0.3814], ["Ga", 0.3333, 0.6667, 0.3814], ["Ga", 0.3333, 0.1667, 0.3814], ["Ga", 0.5, 0.5, 0.3814], ["Ga", 0.6667, 0.8333, 0.3814], ["Ga", 0.5, 0.0, 0.3814], ["Ga", 0.6667, 0.3333, 0.3814], ["Ga", 0.8333, 0.6667, 0.3814], ["Ga", 0.8333, 0.1667, 0.3814], ["N", 0.1667, 0.6667, 0.3676], ["N", 0.3333, 1.0, 0.3676], ["N", 0.1667, 0.1667, 0.3676], ["N", 0.3333, 0.5, 0.3676], ["N", 0.5, 0.8333, 0.3676], ["N", 0.5, 0.3333, 0.3676], ["N", 0.6667, 0.6667, 0.3676], ["N", 0.8333, 1.0, 0.3676], ["N", 0.6667, 0.1667, 0.3676], ["N", 0.8333, 0.5, 0.3676], ["N", 0.0, 0.8333, 0.3676], ["N", 1.0, 0.3333, 0.3676], ["H", 0.3333, 1.0, 0.3456], ["H", 0.1667, 0.1667, 0.3456], ["H", 0.3333, 0.5, 0.3456], ["H", 0.5, 0.8333, 0.3456], ["H", 0.6667, 0.6667, 0.3456], ["H", 0.6667, 0.1667, 0.3456], ["H", 0.8333, 0.5, 0.3456], ["H", 0.0, 0.8333, 0.3456], ["H", 1.0, 0.3333, 0.3456], ["Ga", 0.0019, 0.4999, 0.0003], ["Ga", 0.1681, 0.8345, 0.0013], ["Ga", 0.999, 0.9959, 0.0003], ["Ga", 0.1678, 0.3324, 0.0003], ["Ga", 0.3325, 0.6639, 0.0005], ["Ga", 0.3325, 0.1641, 0.0009], ["Ga", 0.4995, 0.5003, 0.0], ["Ga", 0.6678, 0.8355, 0.0011], ["Ga", 0.5031, 0.0026, 0.9999], ["Ga", 0.6645, 0.3319, 0.9993], ["Ga", 0.8344, 0.6706, 0.0012], ["Ga", 0.8373, 0.1678, 0.9992], ["N", 0.1678, 0.6657, 0.0143], ["N", 0.3362, 0.9987, 0.0145], ["N", 0.1651, 0.1643, 0.0136], ["N", 0.3337, 0.4978, 0.0142], ["N", 0.4995, 0.8336, 0.0132], ["N", 0.4997, 0.3343, 0.0138], ["N", 0.666, 0.6674, 0.014], ["N", 0.8338, 0.0005, 0.0142], ["N", 0.6706, 0.1693, 0.0134], ["N", 0.8329, 0.5001, 0.0127], ["N", 0.0003, 0.8331, 0.0152], ["N", 0.001, 0.3338, 0.0137], ["Ga", 0.1669, 0.6665, 0.0562], ["Ga", 0.334, 0.9997, 0.0563], ["Ga", 0.1664, 0.1663, 0.0559], ["Ga", 0.3335, 0.4995, 0.0562], ["Ga", 0.4998, 0.8336, 0.0559], ["Ga", 0.5002, 0.3337, 0.0559], ["Ga", 0.6665, 0.6667, 0.0562], ["Ga", 0.8337, 0.0004, 0.0561], ["Ga", 0.6676, 0.1672, 0.0557], ["Ga", 0.8332, 0.4997, 0.0556], ["Ga", 0.0001, 0.8336, 0.0566], ["Ga", 0.9999, 0.3332, 0.0559], ["N", 0.0, 0.5, 0.0699], ["N", 0.1667, 0.8333, 0.0699], ["N", 0.0, 0.0, 0.0699], ["N", 0.1667, 0.3333, 0.0699], ["N", 0.3333, 0.6667, 0.0699], ["N", 0.3333, 0.1667, 0.0699], ["N", 0.5, 0.5, 0.0699], ["N", 0.6667, 0.8333, 0.0699], ["N", 0.5, 0.0, 0.0699], ["N", 0.6667, 0.3333, 0.0699], ["N", 0.8333, 0.6667, 0.0699], ["N", 0.8333, 0.1667, 0.0699], ["Ga", 0.0, 0.5, 0.1121], ["Ga", 0.1667, 0.8333, 0.1121], ["Ga", 0.0, 0.0, 0.1121], ["Ga", 0.1667, 0.3333, 0.1121], ["Ga", 0.3333, 0.6667, 0.1121], ["Ga", 0.3333, 0.1667, 0.1121], ["Ga", 0.5, 0.5, 0.1121], ["Ga", 0.6667, 0.8333, 0.1121], ["Ga", 0.5, 0.0, 0.1121], ["Ga", 0.6667, 0.3333, 0.1121], ["Ga", 0.8333, 0.6667, 0.1121], ["Ga", 0.8333, 0.1667, 0.1121], ["N", 0.1667, 0.6667, 0.1259], ["N", 0.3333, 1.0, 0.1259], ["N", 0.1667, 0.1667, 0.1259], ["N", 0.3333, 0.5, 0.1259], ["N", 0.5, 0.8333, 0.1259], ["N", 0.5, 0.3333, 0.1259], ["N", 0.6667, 0.6667, 0.1259], ["N", 0.8333, 1.0, 0.1259], ["N", 0.6667, 0.1667, 0.1259], ["N", 0.8333, 0.5, 0.1259], ["N", 0.0, 0.8333, 0.1259], ["N", 1.0, 0.3333, 0.1259], ["Ga", 0.1667, 0.6667, 0.1682], ["Ga", 0.3333, 1.0, 0.1682], ["Ga", 0.1667, 0.1667, 0.1682], ["Ga", 0.3333, 0.5, 0.1682], ["Ga", 0.5, 0.8333, 0.1682], ["Ga", 0.5, 0.3333, 0.1682], ["Ga", 0.6667, 0.6667, 0.1682], ["Ga", 0.8333, 1.0, 0.1682], ["Ga", 0.6667, 0.1667, 0.1682], ["Ga", 0.8333, 0.5, 0.1682], ["Ga", 0.0, 0.8333, 0.1682], ["Ga", 1.0, 0.3333, 0.1682], ["N", 0.0, 0.5, 0.182], ["N", 0.1667, 0.8333, 0.182], ["N", 0.0, 0.0, 0.182], ["N", 0.1667, 0.3333, 0.182], ["N", 0.3333, 0.6667, 0.182], ["N", 0.3333, 0.1667, 0.182], ["N", 0.5, 0.5, 0.182], ["N", 0.6667, 0.8333, 0.182], ["N", 0.5, 0.0, 0.182], ["N", 0.6667, 0.3333, 0.182], ["N", 0.8333, 0.6667, 0.182], ["N", 0.8333, 0.1667, 0.182], ["Ga", 0.0, 0.5, 0.2243], ["Ga", 0.1667, 0.8333, 0.2243], ["Ga", 0.0, 0.0, 0.2243], ["Ga", 0.1667, 0.3333, 0.2243], ["Ga", 0.3333, 0.6667, 0.2243], ["Ga", 0.3333, 0.1667, 0.2243], ["Ga", 0.5, 0.5, 0.2243], ["Ga", 0.6667, 0.8333, 0.2243], ["Ga", 0.5, 0.0, 0.2243], ["Ga", 0.6667, 0.3333, 0.2243], ["Ga", 0.8333, 0.6667, 0.2243], ["Ga", 0.8333, 0.1667, 0.2243], ["N", 0.1667, 0.6667, 0.2381], ["N", 0.3333, 1.0, 0.2381], ["N", 0.1667, 0.1667, 0.2381], ["N", 0.3333, 0.5, 0.2381], ["N", 0.5, 0.8333, 0.2381], ["N", 0.5, 0.3333, 0.2381], ["N", 0.6667, 0.6667, 0.2381], ["N", 0.8333, 1.0, 0.2381], ["N", 0.6667, 0.1667, 0.2381], ["N", 0.8333, 0.5, 0.2381], ["N", 0.0, 0.8333, 0.2381], ["N", 1.0, 0.3333, 0.2381], ["H", 0.3333, 1.0, 0.2601], ["H", 0.1667, 0.1667, 0.2601], ["H", 0.3333, 0.5, 0.2601], ["H", 0.5, 0.8333, 0.2601], ["H", 0.6667, 0.6667, 0.2601], ["H", 0.6667, 0.1667, 0.2601], ["H", 0.8333, 0.5, 0.2601], ["H", 0.0, 0.8333, 0.2601], ["H", 1.0, 0.3333, 0.2601], ["O", 0.6349, 0.1406, 0.9071], ["Hf", 0.6926, 0.0297, 0.9326], ["Hf", 0.5177, 0.3212, 0.7331], ["O", 0.8353, 0.433, 0.6918], ["Al", 0.847, 0.6879, 0.8869], ["O", 0.5131, 0.2221, 0.8617], ["O", 0.6434, 0.3185, 0.6451], ["O", 0.1983, 0.6985, 0.8026], ["O", 0.4758, 0.4687, 0.6429], ["O", 0.7048, 0.8189, 0.7494], ["O", 0.0223, 0.4128, 0.8073], ["O", 0.784, 0.7591, 0.8611], ["O", 0.8487, 0.1575, 0.9593], ["Hf", 0.6167, 0.1243, 0.8628], ["Al", 0.1559, 0.9737, 0.8978], ["O", 0.4905, 0.3171, 0.9125], ["Hf", 0.7076, 0.2257, 0.676], ["O", 0.4721, 0.9722, 0.7999], ["Hf", 0.9285, 0.2379, 0.834], ["Hf", 0.4282, 0.4556, 0.8202], ["O", 0.7872, 0.0852, 0.863], ["Hf", 0.0047, 0.6741, 0.939], ["O", 0.1577, 0.33, 0.9603], ["O", 0.8326, 0.6832, 0.9604], ["O", 0.3706, 0.6114, 0.6978], ["O", 0.1789, 0.991, 0.7004], ["O", 0.3356, 0.5956, 0.907], ["Hf", 0.4639, 0.1387, 0.9351], ["O", 0.9054, 0.6284, 0.8567], ["O", 0.8625, 0.2171, 0.7044], ["Al", 0.1669, 0.0783, 0.827], ["Al", 0.8248, 0.839, 0.9409], ["Hf", 0.3253, 0.0063, 0.6745], ["O", 0.6621, 0.0133, 0.6803], ["O", 0.8365, 0.6645, 0.6449], ["O", 0.9928, 0.8232, 0.9081], ["O", 0.6514, 0.8135, 0.643], ["O", 0.7665, 0.3334, 0.7551], ["O", 0.6494, 0.7638, 0.6951], ["Hf", 0.1962, 0.5175, 0.7831], ["Hf", 0.0719, 0.7683, 0.777], ["Hf", 0.8091, 0.8121, 0.6672], ["O", 0.3541, 0.6415, 0.754], ["O", 0.6877, 0.687, 0.9173], ["O", 0.63, 0.5446, 0.8176], ["Hf", 0.9309, 0.4176, 0.7295], ["Hf", 0.3967, 0.7936, 0.8256], ["Al", 0.8064, 0.6628, 0.8268], ["O", 0.5367, 0.4994, 0.7479], ["O", 0.8562, 0.8352, 0.8091], ["O", 0.6412, 0.3304, 0.9591], ["O", 0.9322, 0.6362, 0.805], ["O", 0.351, 0.5891, 0.8156], ["O", 0.9555, 0.999, 0.6467], ["O", 0.5222, 0.8514, 0.9148], ["O", 0.1404, 0.6555, 0.9131], ["Hf", 0.7214, 0.9787, 0.7185], ["Hf", 0.4931, 0.8156, 0.6721], ["O", 0.1402, 0.313, 0.6985], ["O", 0.8224, 0.5504, 0.9115], ["Hf", 0.9848, 0.6377, 0.6698], ["O", 0.3254, 0.8345, 0.6895], ["O", 0.9788, 0.8489, 0.7526], ["O", 0.319, 0.223, 0.7356], ["O", 0.1427, 0.8181, 0.9628], ["Hf", 0.9802, 0.1719, 0.6725], ["O", 0.1334, 0.3221, 0.6451], ["Hf", 0.6697, 0.1586, 0.7828], ["Hf", 0.1754, 0.2736, 0.7429], ["Hf", 0.5002, 0.6745, 0.9341], ["Hf", 0.3617, 0.2519, 0.8735], ["O", 0.139, 0.8182, 0.6486], ["O", 0.5386, 0.3965, 0.6948], ["O", 0.2315, 0.7002, 0.8572], ["O", 0.457, 0.9284, 0.8617], ["O", 0.8448, 0.2032, 0.6462], ["O", 0.0396, 0.5182, 0.6451], ["Hf", 0.2039, 0.5006, 0.6709], ["Hf", 0.0361, 0.5715, 0.8381], ["O", 0.4999, 0.1704, 0.7674], ["O", 0.2653, 0.3768, 0.7812], ["O", 0.4596, 0.959, 0.6451], ["O", 0.3395, 0.1447, 0.9624], ["O", 0.4168, 0.4428, 0.8629], ["O", 0.9086, 0.9857, 0.7007], ["Hf", 0.7788, 0.918, 0.8417], ["O", 0.0143, 0.5122, 0.9596], ["O", 0.3356, 0.6384, 0.9611], ["O", 0.1972, 0.9766, 0.7991], ["O", 0.671, 0.8397, 0.9598], ["O", 0.3096, 0.964, 0.9095], ["O", 0.9715, 0.3969, 0.8599], ["O", 0.5352, 0.029, 0.9598], ["O", 0.2717, 0.878, 0.7539], ["Hf", 0.2776, 0.7348, 0.7272], ["O", 0.1099, 0.5809, 0.6982], ["O", 0.0492, 0.3175, 0.9112], ["O", 0.0188, 0.1002, 0.7554], ["O", 0.3404, 0.6561, 0.6445], ["O", 0.5097, 0.8501, 0.7219], ["O", 0.7421, 0.0714, 0.7555], ["Al", 0.0152, 0.9088, 0.7164], ["O", 0.9246, 0.7536, 0.6951], ["Hf", 0.0366, 0.1587, 0.9329], ["Hf", 0.5257, 0.6576, 0.7313], ["Al", 0.5007, 0.3436, 0.6594], ["O", 0.0258, 0.1142, 0.8328], ["O", 0.0689, 0.6187, 0.7501], ["Hf", 0.6447, 0.4798, 0.9339], ["O", 0.729, 0.2246, 0.824], ["O", 0.8024, 0.0516, 0.8053], ["O", 0.3559, 0.1716, 0.6471], ["O", 0.5151, 0.1481, 0.6946], ["O", 0.8445, 0.9875, 0.9176], ["O", 0.1961, 0.028, 0.8617], ["O", 0.0776, 0.3899, 0.7486], ["Al", 0.3565, 0.013, 0.78], ["Hf", 0.1579, 0.4891, 0.9331], ["O", 0.5169, 0.5238, 0.9594], ["Hf", 0.856, 0.9504, 0.7756], ["Hf", 0.331, 0.7889, 0.895], ["O", 0.9765, 0.9786, 0.9607], ["O", 0.5845, 0.8165, 0.8319], ["O", 0.1816, 0.139, 0.9091], ["O", 0.3207, 0.2432, 0.8276]]}, "structure_after_r2scan": {"lattice_angstrom": [[9.567, 5.524, 0.0], [-9.567, 5.524, 0.0], [0.0, 0.0, 46.325]], "sites_fractional": [["Ga", 0.0061, 0.5012, 0.6055], ["Ga", 0.1647, 0.8333, 0.6082], ["Ga", 0.9966, 0.0014, 0.6059], ["Ga", 0.1649, 0.3335, 0.6047], ["Ga", 0.3341, 0.6684, 0.6043], ["Ga", 0.3367, 0.1696, 0.6069], ["Ga", 0.4969, 0.4996, 0.6053], ["Ga", 0.6647, 0.8333, 0.6036], ["Ga", 0.4956, 0.9966, 0.6063], ["Ga", 0.6652, 0.3324, 0.6047], ["Ga", 0.8314, 0.6644, 0.6045], ["Ga", 0.8326, 0.1703, 0.6055], ["N", 0.1681, 0.6713, 0.5917], ["N", 0.3295, 0.9997, 0.5929], ["N", 0.1672, 0.1662, 0.5931], ["N", 0.3302, 0.4996, 0.5912], ["N", 0.4992, 0.8339, 0.5908], ["N", 0.4999, 0.3327, 0.5909], ["N", 0.6661, 0.6656, 0.5912], ["N", 0.8323, 0.0035, 0.5915], ["N", 0.6637, 0.1643, 0.5922], ["N", 0.8359, 0.499, 0.5924], ["N", 0.9991, 0.8352, 0.5926], ["N", 0.9989, 0.3337, 0.5909], ["Ga", 0.167, 0.668, 0.5498], ["Ga", 0.3324, 0.9997, 0.5505], ["Ga", 0.1673, 0.1665, 0.5502], ["Ga", 0.333, 0.5, 0.5494], ["Ga", 0.4997, 0.8337, 0.5492], ["Ga", 0.4996, 0.3329, 0.5495], ["Ga", 0.6664, 0.6661, 0.5494], ["Ga", 0.8335, 0.0009, 0.5495], ["Ga", 0.666, 0.1658, 0.5499], ["Ga", 0.8339, 0.4997, 0.5498], ["Ga", 0.0008, 0.834, 0.5502], ["Ga", 0.9998, 0.3336, 0.5493], ["N", 0.0, 0.5, 0.5358], ["N", 0.1667, 0.8333, 0.5358], ["N", 0.0, 0.0, 0.5358], ["N", 0.1667, 0.3333, 0.5358], ["N", 0.3333, 0.6667, 0.5358], ["N", 0.3333, 0.1667, 0.5358], ["N", 0.5, 0.5, 0.5358], ["N", 0.6667, 0.8333, 0.5358], ["N", 0.5, 0.0, 0.5358], ["N", 0.6667, 0.3333, 0.5358], ["N", 0.8333, 0.6667, 0.5358], ["N", 0.8333, 0.1667, 0.5358], ["Ga", 0.0, 0.5, 0.4935], ["Ga", 0.1667, 0.8333, 0.4935], ["Ga", 0.0, 0.0, 0.4935], ["Ga", 0.1667, 0.3333, 0.4935], ["Ga", 0.3333, 0.6667, 0.4935], ["Ga", 0.3333, 0.1667, 0.4935], ["Ga", 0.5, 0.5, 0.4935], ["Ga", 0.6667, 0.8333, 0.4935], ["Ga", 0.5, 0.0, 0.4935], ["Ga", 0.6667, 0.3333, 0.4935], ["Ga", 0.8333, 0.6667, 0.4935], ["Ga", 0.8333, 0.1667, 0.4935], ["N", 0.1667, 0.6667, 0.4797], ["N", 0.3333, 1.0, 0.4797], ["N", 0.1667, 0.1667, 0.4797], ["N", 0.3333, 0.5, 0.4797], ["N", 0.5, 0.8333, 0.4797], ["N", 0.5, 0.3333, 0.4797], ["N", 0.6667, 0.6667, 0.4797], ["N", 0.8333, 1.0, 0.4797], ["N", 0.6667, 0.1667, 0.4797], ["N", 0.8333, 0.5, 0.4797], ["N", 0.0, 0.8333, 0.4797], ["N", 1.0, 0.3333, 0.4797], ["Ga", 0.1667, 0.6667, 0.4375], ["Ga", 0.3333, 1.0, 0.4375], ["Ga", 0.1667, 0.1667, 0.4375], ["Ga", 0.3333, 0.5, 0.4375], ["Ga", 0.5, 0.8333, 0.4375], ["Ga", 0.5, 0.3333, 0.4375], ["Ga", 0.6667, 0.6667, 0.4375], ["Ga", 0.8333, 1.0, 0.4375], ["Ga", 0.6667, 0.1667, 0.4375], ["Ga", 0.8333, 0.5, 0.4375], ["Ga", 0.0, 0.8333, 0.4375], ["Ga", 1.0, 0.3333, 0.4375], ["N", 0.0, 0.5, 0.4237], ["N", 0.1667, 0.8333, 0.4237], ["N", 0.0, 0.0, 0.4237], ["N", 0.1667, 0.3333, 0.4237], ["N", 0.3333, 0.6667, 0.4237], ["N", 0.3333, 0.1667, 0.4237], ["N", 0.5, 0.5, 0.4237], ["N", 0.6667, 0.8333, 0.4237], ["N", 0.5, 0.0, 0.4237], ["N", 0.6667, 0.3333, 0.4237], ["N", 0.8333, 0.6667, 0.4237], ["N", 0.8333, 0.1667, 0.4237], ["Ga", 0.0, 0.5, 0.3814], ["Ga", 0.1667, 0.8333, 0.3814], ["Ga", 0.0, 0.0, 0.3814], ["Ga", 0.1667, 0.3333, 0.3814], ["Ga", 0.3333, 0.6667, 0.3814], ["Ga", 0.3333, 0.1667, 0.3814], ["Ga", 0.5, 0.5, 0.3814], ["Ga", 0.6667, 0.8333, 0.3814], ["Ga", 0.5, 0.0, 0.3814], ["Ga", 0.6667, 0.3333, 0.3814], ["Ga", 0.8333, 0.6667, 0.3814], ["Ga", 0.8333, 0.1667, 0.3814], ["N", 0.1667, 0.6667, 0.3676], ["N", 0.3333, 1.0, 0.3676], ["N", 0.1667, 0.1667, 0.3676], ["N", 0.3333, 0.5, 0.3676], ["N", 0.5, 0.8333, 0.3676], ["N", 0.5, 0.3333, 0.3676], ["N", 0.6667, 0.6667, 0.3676], ["N", 0.8333, 1.0, 0.3676], ["N", 0.6667, 0.1667, 0.3676], ["N", 0.8333, 0.5, 0.3676], ["N", 0.0, 0.8333, 0.3676], ["N", 1.0, 0.3333, 0.3676], ["H", 0.3333, 1.0, 0.3456], ["H", 0.1667, 0.1667, 0.3456], ["H", 0.3333, 0.5, 0.3456], ["H", 0.5, 0.8333, 0.3456], ["H", 0.6667, 0.6667, 0.3456], ["H", 0.6667, 0.1667, 0.3456], ["H", 0.8333, 0.5, 0.3456], ["H", 0.0, 0.8333, 0.3456], ["H", 1.0, 0.3333, 0.3456], ["Ga", 0.0022, 0.5001, 0.9999], ["Ga", 0.1685, 0.8344, 0.0012], ["Ga", 0.9987, 0.9954, 0.0003], ["Ga", 0.1685, 0.332, 0.0001], ["Ga", 0.3322, 0.6631, 0.0008], ["Ga", 0.3339, 0.1639, 0.0003], ["Ga", 0.4997, 0.499, 0.0], ["Ga", 0.6678, 0.8355, 0.0017], ["Ga", 0.5038, 0.0028, 0.9998], ["Ga", 0.6656, 0.3324, 0.9989], ["Ga", 0.8352, 0.6703, 0.0009], ["Ga", 0.8376, 0.1676, 0.9992], ["N", 0.1677, 0.6656, 0.0143], ["N", 0.3369, 0.9989, 0.0143], ["N", 0.1663, 0.1638, 0.0133], ["N", 0.3342, 0.4971, 0.0144], ["N", 0.4993, 0.8336, 0.0134], ["N", 0.5006, 0.3336, 0.0137], ["N", 0.6667, 0.667, 0.014], ["N", 0.8344, 0.0007, 0.0145], ["N", 0.6711, 0.1698, 0.0133], ["N", 0.8337, 0.5002, 0.0126], ["N", 0.0008, 0.8328, 0.0151], ["N", 0.0021, 0.3343, 0.0136], ["Ga", 0.1667, 0.6665, 0.0561], ["Ga", 0.334, 0.9998, 0.0561], ["Ga", 0.1666, 0.1662, 0.0557], ["Ga", 0.3335, 0.4993, 0.0562], ["Ga", 0.4996, 0.8337, 0.0559], ["Ga", 0.5002, 0.3335, 0.0558], ["Ga", 0.6666, 0.6665, 0.0561], ["Ga", 0.8338, 0.0006, 0.0562], ["Ga", 0.6676, 0.1674, 0.0556], ["Ga", 0.8333, 0.4998, 0.0555], ["Ga", 0.0001, 0.8335, 0.0565], ["Ga", 0.0001, 0.3334, 0.0558], ["N", 0.0, 0.5, 0.0699], ["N", 0.1667, 0.8333, 0.0699], ["N", 0.0, 0.0, 0.0699], ["N", 0.1667, 0.3333, 0.0699], ["N", 0.3333, 0.6667, 0.0699], ["N", 0.3333, 0.1667, 0.0699], ["N", 0.5, 0.5, 0.0699], ["N", 0.6667, 0.8333, 0.0699], ["N", 0.5, 0.0, 0.0699], ["N", 0.6667, 0.3333, 0.0699], ["N", 0.8333, 0.6667, 0.0699], ["N", 0.8333, 0.1667, 0.0699], ["Ga", 0.0, 0.5, 0.1121], ["Ga", 0.1667, 0.8333, 0.1121], ["Ga", 0.0, 0.0, 0.1121], ["Ga", 0.1667, 0.3333, 0.1121], ["Ga", 0.3333, 0.6667, 0.1121], ["Ga", 0.3333, 0.1667, 0.1121], ["Ga", 0.5, 0.5, 0.1121], ["Ga", 0.6667, 0.8333, 0.1121], ["Ga", 0.5, 0.0, 0.1121], ["Ga", 0.6667, 0.3333, 0.1121], ["Ga", 0.8333, 0.6667, 0.1121], ["Ga", 0.8333, 0.1667, 0.1121], ["N", 0.1667, 0.6667, 0.1259], ["N", 0.3333, 1.0, 0.1259], ["N", 0.1667, 0.1667, 0.1259], ["N", 0.3333, 0.5, 0.1259], ["N", 0.5, 0.8333, 0.1259], ["N", 0.5, 0.3333, 0.1259], ["N", 0.6667, 0.6667, 0.1259], ["N", 0.8333, 1.0, 0.1259], ["N", 0.6667, 0.1667, 0.1259], ["N", 0.8333, 0.5, 0.1259], ["N", 0.0, 0.8333, 0.1259], ["N", 1.0, 0.3333, 0.1259], ["Ga", 0.1667, 0.6667, 0.1682], ["Ga", 0.3333, 1.0, 0.1682], ["Ga", 0.1667, 0.1667, 0.1682], ["Ga", 0.3333, 0.5, 0.1682], ["Ga", 0.5, 0.8333, 0.1682], ["Ga", 0.5, 0.3333, 0.1682], ["Ga", 0.6667, 0.6667, 0.1682], ["Ga", 0.8333, 1.0, 0.1682], ["Ga", 0.6667, 0.1667, 0.1682], ["Ga", 0.8333, 0.5, 0.1682], ["Ga", 0.0, 0.8333, 0.1682], ["Ga", 1.0, 0.3333, 0.1682], ["N", 0.0, 0.5, 0.182], ["N", 0.1667, 0.8333, 0.182], ["N", 0.0, 0.0, 0.182], ["N", 0.1667, 0.3333, 0.182], ["N", 0.3333, 0.6667, 0.182], ["N", 0.3333, 0.1667, 0.182], ["N", 0.5, 0.5, 0.182], ["N", 0.6667, 0.8333, 0.182], ["N", 0.5, 0.0, 0.182], ["N", 0.6667, 0.3333, 0.182], ["N", 0.8333, 0.6667, 0.182], ["N", 0.8333, 0.1667, 0.182], ["Ga", 0.0, 0.5, 0.2243], ["Ga", 0.1667, 0.8333, 0.2243], ["Ga", 0.0, 0.0, 0.2243], ["Ga", 0.1667, 0.3333, 0.2243], ["Ga", 0.3333, 0.6667, 0.2243], ["Ga", 0.3333, 0.1667, 0.2243], ["Ga", 0.5, 0.5, 0.2243], ["Ga", 0.6667, 0.8333, 0.2243], ["Ga", 0.5, 0.0, 0.2243], ["Ga", 0.6667, 0.3333, 0.2243], ["Ga", 0.8333, 0.6667, 0.2243], ["Ga", 0.8333, 0.1667, 0.2243], ["N", 0.1667, 0.6667, 0.2381], ["N", 0.3333, 1.0, 0.2381], ["N", 0.1667, 0.1667, 0.2381], ["N", 0.3333, 0.5, 0.2381], ["N", 0.5, 0.8333, 0.2381], ["N", 0.5, 0.3333, 0.2381], ["N", 0.6667, 0.6667, 0.2381], ["N", 0.8333, 1.0, 0.2381], ["N", 0.6667, 0.1667, 0.2381], ["N", 0.8333, 0.5, 0.2381], ["N", 0.0, 0.8333, 0.2381], ["N", 1.0, 0.3333, 0.2381], ["H", 0.3333, 1.0, 0.2601], ["H", 0.1667, 0.1667, 0.2601], ["H", 0.3333, 0.5, 0.2601], ["H", 0.5, 0.8333, 0.2601], ["H", 0.6667, 0.6667, 0.2601], ["H", 0.6667, 0.1667, 0.2601], ["H", 0.8333, 0.5, 0.2601], ["H", 0.0, 0.8333, 0.2601], ["H", 1.0, 0.3333, 0.2601], ["O", 0.6435, 0.1359, 0.9058], ["Hf", 0.694, 0.027, 0.933], ["Hf", 0.5427, 0.341, 0.7324], ["O", 0.8457, 0.4413, 0.6909], ["Al", 0.8693, 0.6859, 0.8842], ["O", 0.5417, 0.2287, 0.8594], ["O", 0.65, 0.3234, 0.6447], ["O", 0.2062, 0.6928, 0.8023], ["O", 0.4812, 0.4733, 0.6433], ["O", 0.7169, 0.8291, 0.7497], ["O", 0.0321, 0.4041, 0.8063], ["O", 0.7893, 0.7447, 0.8601], ["O", 0.8481, 0.1556, 0.9597], ["Hf", 0.631, 0.1167, 0.8614], ["Al", 0.1703, 0.9785, 0.8968], ["O", 0.499, 0.3166, 0.9108], ["Hf", 0.7123, 0.2297, 0.6757], ["O", 0.473, 0.9735, 0.7995], ["Hf", 0.9427, 0.2252, 0.8316], ["Hf", 0.4379, 0.4506, 0.8166], ["O", 0.7953, 0.0688, 0.8598], ["Hf", 0.0113, 0.6778, 0.9384], ["O", 0.1585, 0.3265, 0.9602], ["O", 0.8356, 0.6831, 0.9601], ["O", 0.3779, 0.6179, 0.697], ["O", 0.1885, 0.9999, 0.7011], ["O", 0.3363, 0.5881, 0.9074], ["Hf", 0.4705, 0.1398, 0.9345], ["O", 0.9181, 0.6167, 0.8552], ["O", 0.8693, 0.225, 0.704], ["Al", 0.1879, 0.0816, 0.8261], ["Al", 0.8175, 0.835, 0.942], ["Hf", 0.3314, 0.0122, 0.6747], ["O", 0.6665, 0.0189, 0.6821], ["O", 0.8442, 0.6703, 0.645], ["O", 0.0118, 0.821, 0.9048], ["O", 0.6599, 0.823, 0.643], ["O", 0.7562, 0.3493, 0.7511], ["O", 0.6553, 0.7675, 0.695], ["Hf", 0.201, 0.51, 0.7809], ["Hf", 0.0781, 0.7538, 0.7777], ["Hf", 0.817, 0.8193, 0.6677], ["O", 0.3586, 0.6345, 0.7524], ["O", 0.6812, 0.6854, 0.9191], ["O", 0.6397, 0.5323, 0.8155], ["Hf", 0.9357, 0.4188, 0.7284], ["Hf", 0.4033, 0.7894, 0.8241], ["Al", 0.8153, 0.6428, 0.8255], ["O", 0.5596, 0.5152, 0.7491], ["O", 0.8739, 0.8143, 0.8087], ["O", 0.6469, 0.3351, 0.9587], ["O", 0.9361, 0.6098, 0.8037], ["O", 0.3574, 0.5831, 0.813], ["O", 0.9625, 0.0047, 0.646], ["O", 0.5206, 0.8475, 0.9157], ["O", 0.1462, 0.6551, 0.9129], ["Hf", 0.7272, 0.9884, 0.7205], ["Hf", 0.5027, 0.8215, 0.6719], ["O", 0.145, 0.3164, 0.6974], ["O", 0.8267, 0.5545, 0.9108], ["Hf", 0.9895, 0.6446, 0.6702], ["O", 0.338, 0.8443, 0.6899], ["O", 0.9821, 0.8261, 0.7518], ["O", 0.3419, 0.2534, 0.731], ["O", 0.1463, 0.8206, 0.9626], ["Hf", 0.9832, 0.175, 0.6716], ["O", 0.1366, 0.3276, 0.6444], ["Hf", 0.6646, 0.1777, 0.7809], ["Hf", 0.1798, 0.2676, 0.7402], ["Hf", 0.4973, 0.6706, 0.935], ["Hf", 0.3875, 0.2551, 0.8703], ["O", 0.1491, 0.8271, 0.6487], ["O", 0.567, 0.4194, 0.6942], ["O", 0.2422, 0.6903, 0.8565], ["O", 0.4676, 0.9222, 0.8609], ["O", 0.8452, 0.2026, 0.6457], ["O", 0.0448, 0.5253, 0.6449], ["Hf", 0.2102, 0.5065, 0.6703], ["Hf", 0.0473, 0.5561, 0.8374], ["O", 0.4895, 0.1733, 0.7665], ["O", 0.2669, 0.3667, 0.7789], ["O", 0.4728, 0.9701, 0.6453], ["O", 0.3474, 0.1468, 0.9618], ["O", 0.4247, 0.4391, 0.8593], ["O", 0.9089, 0.9904, 0.6991], ["Hf", 0.7821, 0.9005, 0.8388], ["O", 0.0149, 0.5134, 0.9593], ["O", 0.3326, 0.6346, 0.9617], ["O", 0.1968, 0.969, 0.7984], ["O", 0.6687, 0.8388, 0.9609], ["O", 0.3212, 0.9661, 0.9088], ["O", 0.9779, 0.3811, 0.8586], ["O", 0.5381, 0.0304, 0.9598], ["O", 0.2747, 0.8733, 0.7538], ["Hf", 0.2879, 0.7368, 0.7267], ["O", 0.1174, 0.5869, 0.6983], ["O", 0.045, 0.3123, 0.9117], ["O", 0.0332, 0.0711, 0.7472], ["O", 0.3461, 0.6634, 0.6442], ["O", 0.5171, 0.8517, 0.7232], ["O", 0.7339, 0.0909, 0.7552], ["Al", 0.0261, 0.9255, 0.7181], ["O", 0.9383, 0.7682, 0.6951], ["Hf", 0.038, 0.1541, 0.9325], ["Hf", 0.5356, 0.6619, 0.7305], ["Al", 0.511, 0.3513, 0.66], ["O", 0.0597, 0.1291, 0.8328], ["O", 0.0819, 0.6085, 0.751], ["Hf", 0.6477, 0.4825, 0.9331], ["O", 0.7396, 0.2084, 0.8213], ["O", 0.8405, 0.0347, 0.8027], ["O", 0.3638, 0.1787, 0.6474], ["O", 0.5225, 0.1594, 0.6944], ["O", 0.8431, 0.9827, 0.9179], ["O", 0.2216, 0.038, 0.8611], ["O", 0.0706, 0.3721, 0.7481], ["Al", 0.3567, 0.0102, 0.7794], ["Hf", 0.157, 0.4846, 0.9329], ["O", 0.5159, 0.5181, 0.9597], ["Hf", 0.8826, 0.9255, 0.7743], ["Hf", 0.3363, 0.7855, 0.8943], ["O", 0.9734, 0.9745, 0.961], ["O", 0.5914, 0.8087, 0.8279], ["O", 0.1806, 0.1328, 0.9096], ["O", 0.3481, 0.2398, 0.8237]]}, "definitions": "The barrier for holes is the channel's valence edge less the insulator's, and that for electrons is the insulator's conduction edge less the channel's. By our own rule, the glass's valence edge passes over one filled level for every 20 anions, which in oxides usually puts it 0.2 to 0.7 eV under the highest, and with nitrogen can put it further. Its conduction edge passes over up to as many empty levels that are spread over fewer than ten atoms.", "run_times": ["r²SCAN and HSE06 on the channel's crystal (4 atoms): 11 s on 16 vCPUs (Intel Xeon).", "melt, quench and vibrations of the glass with PET-MAD, 6 runs (116 atoms): 1,861 to 2,797 s each on 4 vCPUs (AMD EPYC).", "r²SCAN relaxation of the glass in the DFT code, 6 runs (116 atoms): 190 to 754 s each on 16 vCPUs (AMD EPYC, Intel Xeon).", "levels of the glass in the DFT code, once with HSE06 and twice with dielectric-dependent PBE0, 6 runs (116 atoms): 586 to 992 s each on 16 vCPUs (AMD EPYC, Intel Xeon).", "melt and quench of the insulator on the channel with PET-MAD, 10 runs (293 atoms): 662 to 1,706 s each on 16 vCPUs (AMD EPYC, Intel Xeon).", "r²SCAN relaxation of the stack in the DFT code, 10 runs (383 atoms): 480 to 2,943 s each on 16 vCPUs (AMD EPYC, Intel Xeon)."]}